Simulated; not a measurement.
{"material": "amorphous Sb₃₁As₂₆Se₃₂Te₁₁", "family": "infrared chalcogenide glasses", "design": {"base": "Se", "second": "Te", "second_percent": 11, "third": "Sb", "third_percent": 31, "fourth": "As", "fourth_percent": 26}, "nominal_atomic_percent": {"As": 26.0, "Sb": 31.0, "Se": 32.0, "Te": 11.0}, "method": "One cell of this glass, which learned potentials quenched from the melt and DFT then relaxed. One cell's values scatter about the glass's. The melts were cooled under a load, which was chosen to bring six trial glasses near their measured densities. So fast a quench leaves more disorder than a real glass has, and the composition may really crystallise or unmix. VASP then calculated the cells in r²SCAN+rVV10 at one k-point, without spin. A cell counts as relaxed if no force is over 0.15 eV/Å. A learned potential proposes how the ions follow a strain or a field, and directions in which it slides are pinned. That can leave one cell's modulus a fifth too high. The moduli are Voigt's averages, an upper bound. Neighbours are counted within 0.4 Å of the sum of their covalent radii but not across four-membered rings, and their means are over the atoms. The mean bond length averages each kind of bond's median. The formation energy is from the elements' crystals and molecules, whose runs had their own cutoff and k-meshes, with no correction. The electrons' responses are plain r²SCAN's. The spectrum is of independent electrons on a finer mesh, with the empty bands raised by HSE06's shift. Tauc's line is fitted where α is 100,000 to 400,000 per cm. The index is at 1550 nm, from that spectrum alone. The index leaves out the defects' absorption, below the Tauc gap or under 0.25 eV in r²SCAN. A nearly gapless cell's index can be a fifth from the others'.", "check_against_measurements": {"summary": "Against measurements on chalcogenide films and glasses, this method's mean error, and its root-mean-square error in a change, were: density 3% low and 4% (32 cases, and 1 with no value); Young's modulus 14% low and 20% (32 cases); index 7% high and 11% (18 cases); dielectric constant κ 4% high and 24% (8 cases, and 2 with no value); Tauc gap 22% low and 29% (27 cases). Over amorphous materials of all sorts, they were 1% high and 2% for 50 bond lengths, and 1% high and 13% for 53 coordination numbers. Between like materials the Tauc gap did no better than predicting no change. There were too few cases to judge dielectric constant κ. No formation energy or thermal conductivity was compared.", "properties": {"density": {"bar": "met", "least_change_taken_as_resolved": "10%"}, "Young's modulus": {"bar": "missed, with an error in a change of 20%, against a bar of 13% and 44% for predicting no change", "least_change_taken_as_resolved": "22%"}, "refractive index": {"bar": "missed, with an error in a change of 11%, against a bar of 3.5% and 22% for predicting no change", "least_change_taken_as_resolved": "13%"}, "mean bond length": {"bar": "missed, with an error in a change of 2.7% among films, against a bar of 2% and 22% for predicting no change", "least_change_taken_as_resolved": "4%"}, "mean coordination number": {"bar": "missed, with an error in a change of 13% (15% among films), against a bar of 10% and 69% for predicting no change", "least_change_taken_as_resolved": "17%"}}, "failed": {"Tauc gap, between like materials": "an error in a change of 29%, against a bar of 9% and 24% for predicting no change"}}, "atoms_in_the_cell": {"As": 26, "Sb": 30, "Se": 32, "Te": 11}, "density_g_per_cm3": 5.349, "youngs_modulus_gpa": 21.784, "mean_coordination": 2.667, "mean_bond_length_angstrom": 2.642, "formation_energy_ev_per_atom": -0.039, "refractive_index": 4.382, "tauc_gap_ev": 0.744, "bulk_modulus_gpa": 15.963, "shear_modulus_gpa": 8.559, "hse06_gap_between_levels_at_gamma_ev": 0.739, "failures": ["It gave no response to a field. Its Born charges missed their sum rule by over 0.1 e an atom, as a stalled run's can, and it is left out."], "structure_from_the_learned_potential": {"cubic_cell_side_angstrom": 14.328, "positions_angstrom": {"As": [[8.024, 8.972, 11.583], [3.131, 9.348, 6.467], [3.881, 7.429, 7.965], [8.012, 10.275, 13.694], [0.025, 4.031, 1.436], [11.211, 6.888, 11.462], [5.701, 11.278, 6.158], [8.052, 11.986, 5.753], [6.073, 9.324, 4.685], [12.256, 9.903, 4.613], [10.091, 7.711, 9.398], [8.244, 10.281, 3.944], [1.322, 0.188, 4.35], [14.327, 2.0, 0.032], [7.87, 5.367, 11.674], [9.159, 7.138, 12.794], [1.009, 2.632, 4.812], [3.062, 8.857, 11.226], [7.009, 14.029, 4.808], [9.955, 9.967, 10.481], [4.906, 12.781, 4.311], [12.735, 13.287, 3.79], [3.238, 13.87, 5.811], [11.945, 9.244, 11.806], [2.91, 7.669, 4.645], [13.933, 11.633, 5.287]], "Sb": [[2.278, 12.516, 8.598], [10.614, 2.863, 9.345], [4.138, 8.774, 2.468], [4.88, 3.717, 9.605], [12.008, 2.55, 13.084], [13.387, 6.208, 0.233], [11.813, 3.41, 2.678], [8.366, 13.876, 2.5], [3.628, 5.5, 6.134], [6.133, 6.371, 9.754], [1.58, 7.518, 9.287], [10.714, 9.951, 6.831], [5.359, 12.344, 11.561], [12.302, 5.005, 6.477], [1.823, 2.599, 7.371], [7.188, 7.783, 6.583], [6.01, 4.775, 13.664], [11.017, 12.784, 0.016], [4.438, 12.285, 0.909], [9.759, 13.767, 9.032], [13.979, 10.332, 1.599], [4.884, 1.877, 2.666], [0.51, 12.807, 12.675], [2.16, 5.088, 2.655], [2.254, 4.541, 12.556], [7.568, 4.404, 2.898], [0.363, 7.08, 3.933], [5.953, 13.983, 8.028], [8.098, 2.372, 6.536], [9.22, 6.805, 2.72]], "Se": [[7.925, 3.429, 0.488], [9.299, 4.386, 7.749], [1.019, 9.603, 7.539], [12.246, 12.879, 12.085], [12.937, 2.576, 5.219], [5.489, 10.426, 13.533], [3.996, 14.252, 9.788], [12.064, 8.039, 8.047], [4.694, 7.115, 11.813], [10.924, 11.659, 3.599], [0.87, 11.418, 10.532], [7.333, 11.481, 2.112], [14.264, 5.77, 12.168], [13.716, 12.936, 1.6], [3.517, 13.429, 13.056], [9.279, 3.448, 11.538], [9.312, 2.702, 3.897], [2.399, 4.682, 9.972], [7.273, 1.598, 9.087], [10.663, 1.142, 0.437], [4.059, 3.58, 0.968], [1.046, 10.443, 13.791], [11.197, 4.702, 0.068], [9.36, 7.145, 5.316], [9.971, 0.561, 6.66], [6.224, 5.463, 5.864], [7.638, 12.178, 9.021], [11.865, 5.892, 3.431], [4.09, 1.76, 6.233], [0.389, 5.969, 6.307], [5.092, 2.858, 12.033], [1.313, 2.126, 12.373]], "Te": [[2.494, 0.464, 2.035], [0.368, 0.293, 8.067], [1.684, 10.953, 3.776], [6.284, 0.288, 0.674], [13.068, 4.228, 9.108], [11.938, 12.133, 8.101], [2.34, 7.24, 0.773], [4.6, 10.281, 9.668], [11.224, 9.552, 14.298], [6.453, 7.397, 1.6], [8.596, 12.669, 12.782]]}}, "structure_relaxed_by_dft": {"cubic_cell_side_angstrom": 14.357, "positions_angstrom": {"As": [[8.06, 9.013, 11.608], [3.233, 9.184, 6.403], [3.828, 7.318, 7.987], [8.154, 10.32, 13.71], [0.148, 4.06, 1.629], [11.211, 6.904, 11.404], [5.679, 11.319, 6.15], [8.041, 12.079, 5.753], [6.059, 9.35, 4.692], [12.247, 9.869, 4.486], [10.088, 7.747, 9.344], [8.222, 10.307, 3.958], [1.211, 0.206, 4.39], [14.351, 2.095, 0.115], [7.85, 5.392, 11.717], [9.193, 7.151, 12.79], [0.968, 2.677, 4.913], [3.037, 8.933, 11.237], [6.938, 14.097, 4.798], [9.959, 10.013, 10.432], [4.878, 12.786, 4.267], [12.697, 13.317, 3.708], [3.185, 13.841, 5.778], [11.972, 9.278, 11.722], [3.236, 7.423, 4.603], [13.896, 11.634, 5.221]], "Sb": [[2.341, 12.426, 8.541], [10.644, 2.837, 9.448], [4.057, 8.928, 2.418], [4.84, 3.854, 9.53], [12.088, 2.658, 13.14], [13.514, 6.24, 0.429], [11.818, 3.416, 2.765], [8.312, 13.843, 2.502], [3.663, 5.158, 6.466], [6.099, 6.496, 9.824], [1.546, 7.583, 9.317], [10.736, 9.922, 6.733], [5.439, 12.364, 11.562], [12.375, 5.012, 6.579], [1.756, 2.439, 7.494], [7.134, 7.765, 6.608], [6.022, 4.82, 13.748], [11.075, 12.875, 14.303], [4.367, 12.296, 0.848], [9.692, 13.79, 9.026], [14.13, 10.404, 1.591], [4.79, 1.866, 2.695], [0.555, 12.805, 12.57], [2.41, 5.128, 2.701], [2.352, 4.573, 12.606], [7.572, 4.487, 2.938], [0.635, 7.081, 4.106], [5.914, 14.018, 8.017], [8.112, 2.424, 6.618], [9.267, 6.875, 2.811]], "Se": [[7.95, 3.494, 0.538], [9.36, 4.387, 7.854], [1.09, 9.569, 7.419], [12.311, 12.838, 12.029], [12.91, 2.584, 5.305], [5.519, 10.501, 13.533], [3.936, 14.267, 9.757], [12.112, 8.088, 8.038], [4.648, 7.189, 11.904], [10.924, 11.644, 3.445], [0.875, 11.343, 10.465], [7.272, 11.482, 2.118], [0.055, 5.964, 12.362], [13.734, 13.013, 1.534], [3.589, 13.544, 13.02], [9.309, 3.51, 11.617], [9.332, 2.76, 3.928], [2.411, 4.796, 9.994], [7.306, 1.54, 9.129], [10.667, 1.199, 0.374], [4.014, 3.436, 0.832], [1.137, 10.491, 13.774], [11.268, 4.787, 0.103], [9.339, 7.114, 5.425], [9.922, 0.532, 6.64], [6.25, 5.414, 5.907], [7.59, 12.16, 8.996], [11.785, 5.902, 3.519], [4.016, 1.696, 6.265], [0.488, 5.868, 6.439], [5.068, 3.001, 12.029], [1.32, 2.17, 12.48]], "Te": [[2.4, 0.487, 2.067], [0.302, 0.049, 7.921], [1.647, 11.027, 3.766], [6.254, 0.28, 0.706], [13.139, 4.131, 9.179], [11.906, 12.134, 8.007], [2.346, 7.316, 0.784], [4.64, 10.286, 9.678], [11.203, 9.629, 14.195], [6.393, 7.495, 1.658], [8.633, 12.724, 12.753]]}}, "run_times": ["melt and quench on a learned NEP in LAMMPS, and an anneal on PET-MAD-S 1.6, 6 runs (99 to 101 atoms): 1,042 to 1,089 s each on 4 vCPUs (Intel Xeon).", "r²SCAN+rVV10 relaxation in VASP, 6 runs (99 to 101 atoms): 309 to 1,557 s each on 16 vCPUs (AMD EPYC, Intel Xeon).", "r²SCAN response to a field in VASP, 4 runs (99 to 101 atoms): 1,604 to 5,087 s each on 16 vCPUs (AMD EPYC, Intel Xeon).", "r²SCAN+rVV10 elastic constants in VASP, 6 runs (99 to 101 atoms): 659 to 1,147 s each on 16 vCPUs (AMD EPYC, Intel Xeon).", "HSE06 levels in VASP, 4 runs (99 to 101 atoms): 157 to 279 s each on 16 vCPUs (AMD EPYC, Intel Xeon).", "r²SCAN optical spectrum in VASP, 4 runs (99 to 101 atoms): 375 to 502 s each on 16 vCPUs (AMD EPYC, Intel Xeon).", "r²SCAN+rVV10 force constants in VASP, 3 runs (99 to 101 atoms): 551 to 2,365 s each on 16 vCPUs (AMD EPYC)."]}